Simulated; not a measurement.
{"formula": "MgRu6Ga5", "space_group": "Immm", "property": "Mössbauer parameters", "of": {"nucleus": "99Ru"}, "method": {"name": "r²SCAN", "program": "dft", "known_error": "In our tests its isomer shifts missed 11 measured ones by 0.06 mm/s on average, of a range of 1.9."}, "notes": ["The parameters are for atoms at rest. Velocities are for the γ ray of 89.4 keV. The coupling is eQVzz, for the excited level's tabulated quadrupole moment Q of +231 mb (Stone, IAEA, INDC(NDS)-0833, 2021). A site's number counts its element's sites in the structure's order.", "The hyperfine field rests on the calculated magnetic order, leaves out its orbital and dipolar parts, which can be as large, and isn't given as a value. In our tests on two oxides, with parallel spins, it was 0.9 and 2.9 times the measured one.", "The isomer shift is against Ru metal, from the density at the nucleus by a straight line that is fitted to the measured shifts of 11 sites. Four of those are complex ions, which we calculated in salts of our own choice. We haven't compared this nucleus's calculated couplings with measured ones.", "The gradients are those of the magnetic state, whose order, uneven filling of the orbitals or slight distortion can give a site a gradient or an asymmetry that the structure's symmetry forbids."], "caution": "The crystal's structure or ground state is in some doubt; see the notes after the results.", "structure": {"cell": {"a": 4.264, "b": 6.05, "c": 12.788}, "sites": [["Mg", "2a", 0, 0, 0], ["Ru", "4h", 0, 0.2353, 0.5], ["Ru", "8l", 0, 0.2587, 0.1733], ["Ga", "2d", 0.5, 0, 0.5], ["Ga", "4i", 0, 0, 0.3323], ["Ga", "4j", 0.5, 0, 0.1571]], "relaxed_in": "r²SCAN", "starting_structure": "a calculated one from the Alexandria database"}, "values": {"sites": {"Ru1": {"isomer_shift_mm_per_s": -0.55, "quadrupole_coupling_mm_per_s": -0.17, "Vzz_1e21_V_per_m2": -2.2, "asymmetry": 0.62, "Vzz_axis": "along b (towards a neighbouring Ru)", "contact_hyperfine_field_T": null}, "Ru2": {"isomer_shift_mm_per_s": -0.55, "quadrupole_coupling_mm_per_s": 0.08, "Vzz_1e21_V_per_m2": 1.05, "asymmetry": 0.1, "Vzz_axis": "along b", "contact_hyperfine_field_T": null}}, "mean_isomer_shift_mm_per_s": -0.55}, "ground_state": {"method": "r²SCAN", "program": "dft", "energy_above_hull_meV_per_atom": 25, "magnetic_order": "ferromagnetic", "kind_of_order_is_decided_in_this_method": false}, "notes_on_the_results": {"notes": ["At Ru1 the calculation gives a contact hyperfine field of −5.8 T, counted as positive along the crystal's net spin moment.", "At Ru2 the calculation gives a contact hyperfine field of −8.9 T, counted as positive along the crystal's net spin moment.", "By Löwdin's projections, Ru1's d orbitals hold 7.62 electrons, and dxy + dx²−y² − (dxz + dyz)/2 − dz² is −0.01, with z along the axis of Vzz; Ru2's d orbitals hold 7.51 electrons, and dxy + dx²−y² − (dxz + dyz)/2 − dz² is 0.00, with z along the axis of Vzz. These counts move charge from anions to cations, so they compare only between sites with like neighbours, and to about 0.03 electron. A positive imbalance makes Vzz more positive, but uneven p orbitals, which aren't counted, often outweigh it.", "The remaining notes are on the crystal's structure and ground state.", "The magnetic order is undecided, since the lowest states are too close to rank with confidence. DFT often gives a metal weak moments that the real one lacks, so this one's may not be real.", "The ground state leaves out spin–orbit coupling, which is strong on Ru, and can change or remove the moments, and with them the order and any gap."]}, "run_times": {"this_property": ["r²SCAN single point with electric field gradients, 2 runs (12 atoms, spin-polarised): 34 s (540 k-points) and 55 s (1,125 k-points) on 16 vCPUs (AMD EPYC).", "r²SCAN single point (12 atoms, 540 k-points, spin-polarised): 36 s on 16 vCPUs (AMD EPYC).", "Together these used 33 vCPU-minutes."]}}